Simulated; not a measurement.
{"formula": "CsTl2CdF5", "space_group": "Immm", "property": "spin–orbit splittings at the band edges", "method": {"name": "r²SCAN with spin–orbit coupling", "program": "dft", "known_error": "In our tests on 11 semiconductors with no atom heavier than tellurium, r²SCAN's split-off energies were typically 5% under the measured ones (in Carrier and Wei, arXiv:cond-mat/0403409), while its gaps are usually too narrow, and its spin splittings have had only one test against measurement (Sakano et al., arXiv:1205.3005)."}, "notes": ["The bands, and so the gap, were made self-consistent with spin–orbit coupling, with no atom moved.", "The crystal has an inversion, which with time reversal keeps every level twofold, so no band's spins are split.", "Coordinates of k are in the reciprocal axes of the conventional cell.", "The remaining notes are on the crystal's structure and ground state.", "Without spin–orbit coupling, the gap in r²SCAN of a halide of Tl or Pb is typically about 10% too narrow.", "With spin–orbit coupling a gap in r²SCAN is usually too narrow, so it needn't be nearer the real one than the gap without."], "values": {"r²SCAN_gap_without_the_coupling_eV": 3.76, "r²SCAN_gap_with_the_coupling_eV": 3.64, "valence_top_at": "zone-boundary point k = (0.5, 0.5, 0)", "conduction_bottom_at": "zone-boundary point k = (0, 0, 1)", "valence_spin_splitting_meV": 0, "valence_spin_splitting_coefficient_α_eV_Å": 0, "conduction_spin_splitting_meV": 0, "conduction_spin_splitting_coefficient_α_eV_Å": 0}, "structure": {"cell": {"a": 4.395, "b": 6.474, "c": 12.999}, "sites": [["Cs", "2a", 0, 0, 0], ["Tl", "4j", 0.5, 0, 0.2827], ["Cd", "2c", 0.5, 0.5, 0], ["F", "2d", 0.5, 0, 0.5], ["F", "8l", 0, 0.2371, 0.375]], "relaxed_in": "r²SCAN", "starting_structure": "a calculated one from the Alexandria database"}, "ground_state": {"method": "r²SCAN", "program": "dft", "energy_above_hull_meV_per_atom": 40, "magnetic_order": "none"}, "notes_on_the_results": {"notes": ["Without the coupling, neither edge is a threefold level that lies clear of the other bands, so no split-off energy is given."]}, "run_times": {"this_property": ["r²SCAN+SOC single point with band energies (9 atoms, 48 k-points, with a search for the band edges over many further k-points): 21 s on 16 vCPUs (Intel Xeon)."]}}